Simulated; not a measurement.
{"formula": "Y4HfZn5", "space_group": "P4/mmm", "property": "optical response and colour of a metal", "method": {"name": "r²SCAN", "program": "dft", "known_error": "In our tests on 21 metals, its reflectance near 633 nm missed the measured one by 4 percentage points in the median, but by 19 to 28 in copper, TiN and AuAl₂, and in an earlier test by 38 in VN."}, "notes": ["The spectrum is that of independent particles, without local fields or spin–orbit coupling. The free electrons' damping isn't calculated, but taken as 0.1 eV. The transitions between bands are smeared by 0.1 eV, and their lifetimes, which would smooth peaks and dips, are left out.", "A reflectance is a flat surface's at normal incidence, and the colour is that of its mirror reflection in daylight. They and ε are means over polarisations. The film is free-standing and has that mean ε, and the sunlight is AM1.5G. The sphere is far smaller than the wavelength, and a value for a range is a mean over photon energy.", "The lowest plasmon is taken as the first energy at which ε₁ rises through zero with an ε₂ under 2, or under 5 if that zero is sharp. The strongest peak of energy loss can lie far higher. Over 8 eV ε₁ often grazes zero, so the plasmon can be many eV wide, and another zero could have counted. Its energy hasn't been tested against measurement."], "structure": {"cell": {"a": 3.494, "c": 17.625}, "sites": [["Y", "2g", 0, 0, 0.1907], ["Y", "2g", 0, 0, 0.3968], ["Hf", "1a", 0, 0, 0], ["Zn", "1d", 0.5, 0.5, 0.5], ["Zn", "2h", 0.5, 0.5, 0.0829], ["Zn", "2h", 0.5, 0.5, 0.2934]], "relaxed_in": "r²SCAN", "starting_structure": "a calculated one from the Alexandria database"}, "values": {"unscreened_plasma_energy_of_free_electrons_eV": 3.33, "least_unscreened_plasma_energy_over_polarisations_eV": 2.2, "polarisation_of_plasmon_and_onset": "across c", "lowest_plasmon_eV": 13.12, "interband_onset_eV": null, "reflectance_percent": {"450 nm": 50, "550 nm": 50, "633 nm": 49, "650 nm": 50}, "permittivity_at_633_nm": {"ε1": 3.3, "ε2": 18}, "interband_ε2": {"0.5 eV": 35, "0.75 eV": 15, "1 eV": 15, "1.25 eV": 19, "1.5 eV": 22, "2 eV": 18, "3 eV": 13, "5 eV": 5.3}, "colour_CIELAB": {"L*": 76, "a*": -1, "b*": 0, "C*": 1}, "sunlight_absorbed_by_an_opaque_piece_percent": 48, "daylight_through_a_10_nm_film_percent": 25, "width_of_hyperbolic_range_eV": 0.0, "absorption_of_a_small_sphere_in_water_um2_per_um3": {"400 to 700 nm": 15, "700 to 1350 nm": 6.0}, "mean_interband_ε2_from_800_to_2500_nm": 19}, "ground_state": {"method": "r²SCAN", "program": "dft", "energy_above_hull_meV_per_atom": 35, "magnetic_order": "none"}, "notes_on_the_results": {"notes": ["The free electrons' plasma energy is 3.33 eV (3.8 across c and 2.2 along c). The plasmon is given for light polarised across c, where the crystal conducts best. That polarisation's ε₁ first rises through zero at 0.90 eV, but with an ε₂ of 16 that is too damped to count as a plasmon. The lowest zero that is sharp, or has little loss, is the plasmon at 13.12 eV.", "Up to 8 eV, the mean ε₂ of the transitions between bands has local peaks of 22 at 1.5 eV and 6.8 at 6.8 eV. For light polarised across c, the ε₂ of the transitions between bands is already over 1 at 0.3 eV, the lowest energy that is looked at, so no onset is given. A clear window, in which it stays under 1 just above the plasmon, is looked for only where the plasmon lies under 5 eV.", "The absorption of a small sphere of it in water has no strong, clear peak between 0.5 and 5 eV, but rises to 98 μm² per μm³ by 5 eV. The sphere's plasmon needs ε₁ near −3.5 and a small ε₂.", "From 3.10 eV to 3.31 eV, ε₁ is negative for one polarisation and positive for another, and that is the widest of several such stretches. But to count as hyperbolic it has to be larger in size than ε₂ in both, and no such range is 0.05 eV wide. Within that stretch it comes nearest at 3.24 eV, where ε is −1.0 + 13i across c and 0.68 + 14i along c."]}, "run_times": {"this_property": ["r²SCAN single point with independent-particle optics (10 atoms, 324 k-points, 162-point k-mesh for the optics, 155 bands, k·p interpolation between the k-points): 84 s on 4 vCPUs (AMD EPYC)."]}}